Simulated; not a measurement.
{"formula": "MgHf3Ru4", "space_group": "P4/mmm", "property": "plasma frequency and Fermi velocity", "method": {"name": "r²SCAN", "program": "The DFT code and BoltzTraP2 26.3.1", "known_error": "In our tests on 28 metals, its plasma frequencies missed the measured ones by 13% in the median and were mostly too high, most of all in the magnets Fe and FeSn, at 1.7 and 2.6 times the measured."}, "notes": ["BoltzTraP2 interpolated the bands from 363 irreducible k-points. The sums over the Fermi surface are at 300 K, without spin–orbit coupling. The plasma frequency is Drude's, unscreened. All electrons are taken to have one mean free path λ, which isn't calculated. Correlations that make electrons heavier are left out."], "values": {"plasma_frequency_eV": 5.17, "rms_fermi_velocity_1e5_m_per_s": 6.46, "resistivity_times_mean_free_path_1e-16_ohm_m2": 12.5, "lowest_plasma_frequency_eV": 5.07, "highest_plasma_frequency_eV": 5.35, "resistivity_times_mean_free_path_along_best_axis_1e-16_ohm_m2": 11.0, "resistivity_times_mean_free_path_along_worst_axis_1e-16_ohm_m2": 13.5}, "structure": {"cell": {"a": 3.216, "c": 12.689}, "sites": [["Mg", "1a", 0, 0, 0], ["Hf", "1b", 0, 0, 0.5], ["Hf", "2g", 0, 0, 0.2418], ["Ru", "2h", 0.5, 0.5, 0.1258], ["Ru", "2h", 0.5, 0.5, 0.3747]], "relaxed_in": "r²SCAN", "starting_structure": "a calculated one from the Alexandria database"}, "ground_state": {"method": "r²SCAN", "program": "dft", "energy_above_hull_meV_per_atom": 36, "magnetic_order": "none"}, "notes_on_the_results": {"notes": ["The plasma frequency is 5.07 eV in the ab plane and 5.35 along c, with a root mean square of 5.17. On their own k-mesh, these sums have 0.40 states per eV and atom at the Fermi level.", "The resistivity times λ is 13.5 × 10⁻¹⁶ Ω m² in the ab plane and 11.0 along c, with a harmonic mean of 12.5."]}, "run_times": {"this_property": ["r²SCAN single point with band energies, 2 runs (8 atoms, 324 k-points): 21 s (bands at 72 k-points) and 29 s (bands at 162 k-points) on 4 vCPUs (AMD EPYC).", "r²SCAN single point with band energies, 3 runs (8 atoms, 324 k-points): from 8 s (bands at 363 k-points) to 15 s (bands at 320 k-points) on 16 vCPUs (AMD EPYC), summing to 34 s.", "BoltzTraP2, band interpolation and Boltzmann transport, 3 runs (8 atoms, 7 bands): from 9 s (72 irreducible k-points) to 11 s (162 irreducible k-points) on 4 vCPUs (AMD EPYC), summing to 30 s.", "Together these used 14 vCPU-minutes."]}}